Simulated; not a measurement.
{"formula": "SrBi2Ta2O9", "space_group": "Aea2", "property": "vacancy", "of": {"defect": "Ta vacancy", "charge": 0}, "method": {"name": "r²SCAN supercell, relaxed in a fixed cell", "program": "dft", "known_error": "In 25 pure metals the vacancy's energy was 0.3 eV from the measured one on average and up to 1.1 eV off, and five vacancies other than O's in compounds with a gap were 0.2 to 1.1 eV too low; no alloy or metallic compound was checked, and of magnetic compounds only two oxides, whose O vacancies were 0.3 and 0.9 eV too high."}, "notes": ["It is in a supercell of 112 atoms that repeats every 11.2 Å.", "In the compound the chemical potential of Ta is at most its element's, and wherever it is lower, the vacancy costs less by as much.", "Only the neutral defect was calculated, though in a crystal with a gap a charged one may cost less.", "The values leave out spin–orbit coupling."], "caution": "Some of these results are doubtful; see the notes after them.", "values": {"formation_energy_with_its_atom_put_in_its_element_eV": 14.95, "the_same_with_no_atom_moved_eV": 20.05, "element_as": "bcc Ta (space group Im-3m)", "change_of_net_moment_muB": 1.0}, "structure": {"cell": {"a": 5.554, "b": 25.159, "c": 5.585}, "sites": [["Sr", "4a", 0, 0, 0], ["Bi", "8b", 0.0064, 0.2003, 0.1081], ["Ta", "8b", 0.0004, 0.0833, 0.5016], ["O", "4a", 0, 0, 0.4866], ["O", "8b", 0.0113, 0.158, 0.477], ["O", "8b", 0.2385, 0.424, 0.7305], ["O", "8b", 0.2406, 0.0744, 0.7507], ["O", "8b", 0.2455, 0.2501, 0.8035]], "relaxed_in": "r²SCAN", "starting_structure": "a calculated one from the Alexandria database"}, "ground_state": {"method": "r²SCAN", "program": "dft", "energy_above_hull_meV_per_atom": 5, "magnetic_order": "none"}, "notes_on_the_results": {"notes": ["Another defect let the crystal relax to a form that is 5 meV per atom lower, so the crystal is unstable at 0 K.", "Relaxing moves the nearest atoms: 6 O by between 0.60 Å inwards and 0.27 Å outwards. That counts only the distance from the site, and the whole move is up to 1.69 Å. The distances that shorten by 0.4 Å or more, to under 3.6 Å, are 1 O–O from 2.90 to 1.29 Å, 1 O–O from 2.93 to 1.41 Å, 1 O–Sr from 4.93 to 3.42 Å, 1 O–Ta from 4.49 to 3.21 Å, 1 Bi–O from 3.56 to 3.15 Å, 1 O–O from 2.79 to 2.26 Å and 12 more, which may include new bonds.", "The crystal's gap in r²SCAN is 2.86 eV, and the vacancy leaves 1.0 empty states in it, about 1.4 eV above the valence band.", "Many real oxides, nitrides and halides trap a hole on one or two anions beside a cation's vacancy, and a functional without exact exchange tends to spread it. So such a vacancy's empty levels may lie much deeper in the gap, and nothing here shows that it is a shallow acceptor.", "The vacancy is set against the supercell relaxed without it, which lies 0.06 eV under the undistorted crystal. A learned potential (PET-OMat) gave DFT its first guess. It also pushed the atoms around this vacancy to look for other minima, and the lowest that it reached in that way led DFT to the form that counts. Such a search can miss a still lower one. Six further starting structures for DFT had a new bond or two between the vacancy's anions. Those gave no clearly lower form. Also relaxed: the same site from a starting structure with bonded anions, 0.14 eV higher (its largest move is Bi's 0.96 Å and its shortest new contact is O–O at 1.21 Å); the same site from its first guess, 0.30 eV higher (its largest move is O's 1.64 Å and its shortest new contact is O–O at 1.32 Å); the same site from a starting structure with bonded anions, 0.99 eV higher (its largest move is O's 1.94 Å and its shortest new contact is O–O at 1.34 Å); the same site from a starting structure with bonded anions, 1.24 eV higher; the same site from a starting structure with bonded anions, 1.37 eV higher; the same site from the undistorted crystal, 2.19 eV higher; the same site from a starting structure with bonded anions, 2.40 eV higher.", "The remaining notes are on the crystal's structure and ground state.", "The crystal lies 5 meV per atom above another structure of this formula, a measured one (COD 1525918) in space group Cmc2_1.", "Without spin–orbit coupling, a wide gap in r²SCAN of an oxide of Bi is typically within about 10% of the measured edge of absorption."]}, "run_times": {"this_property": ["The learned potential PET-OMat, relaxations of a supercell with a vacancy (111 atoms, 1 defect position): 7.5 min on 16 vCPUs (AMD EPYC).", "r²SCAN relaxation in a fixed cell, 19 runs (5 k-points): from 62 s (112 atoms, 7 steps) to 9.4 min (111 atoms, spin-polarised, 15 steps) on 16 vCPUs (AMD EPYC), summing to 77 min.", "r²SCAN single point, 22 runs: from 64 s (111 atoms, 5 k-points, spin-polarised) to 3.7 min (111 atoms, 12 k-points, spin-polarised) on 16 vCPUs (AMD EPYC), summing to 34 min.", "r²SCAN single point, 2 runs (28 atoms): 28 s (20 k-points) and 47 s (48 k-points) on 4 vCPUs (AMD EPYC).", "Together these used 32 vCPU-hours.", "Its runs, timed or not, include those on the perfect crystal, but not any shared ones behind its element's energy."]}}